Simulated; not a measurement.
{"formula": "CsPbPdF6", "space_group": "Imma", "property": "refractive index and optical absorption", "method": {"name": "r²SCAN by independent particles, moved to HSE06's gap, without excitons, local fields, phonons or spin–orbit coupling", "program": "dft", "known_error": "We have no test on magnets, and in our tests on 54 other crystals with direct gaps over 1.2 eV, it missed the refractive index measured below the gap by 3% on average."}, "notes": ["Spin–orbit coupling, which is left out, may change the gap and this spectrum.", "The onsets share the error of HSE06's gap. In our one test on a magnet of a 4d or 5d metal HSE06's gap was about 2 eV wider than the measured one, and in 44 magnetic insulators of 3d metals it missed by 0.7 eV on average.", "The remaining notes are on the crystal's structure and ground state.", "r²SCAN can choose the wrong magnetic order, or give one to a crystal that really has none."], "caution": "Some of these results are doubtful; see the notes after them.", "values": {"refractive_index_at_long_wavelengths": 1.75, "electronic_permittivity": 3.05, "refractive_index_at_589_nm": 1.83, "refractive_index_at_589_nm_by_polarisation": {"along a": 1.72, "along b": 2.03, "along c": 1.73}, "birefringence_at_long_wavelengths": 0.161, "birefringence_at_589_nm": 0.308, "abbe_number": 8.1, "onset_of_direct_absorption_at_1_per_μm_eV": 3.16, "onset_above_band_gap_eV": 0.23, "onset_of_direct_absorption_at_10_per_μm_eV": 3.19, "direct_absorption_at_589_nm_per_μm": 0, "efficiency_of_an_ideal_solar_cell_0.5_μm_thick_by_direct_absorption_percent": 2.9}, "structure": {"cell": {"a": 8.007, "b": 8.13, "c": 10.367}, "sites": [["Cs", "4e", 0, 0.25, 0.6574], ["Pb", "4c", 0.25, 0.25, 0.25], ["Pd", "4a", 0, 0, 0], ["F", "4e", 0, 0.25, 0.0668], ["F", "4e", 0, 0.25, 0.3747], ["F", "16j", 0.1732, 0.0258, 0.8678]], "relaxed_in": "r²SCAN", "starting_structure": "a calculated one from the Alexandria database"}, "ground_state": {"method": "r²SCAN", "program": "dft", "energy_above_hull_meV_per_atom": 30, "magnetic_order": "antiferromagnetic"}, "notes_on_the_results": {"notes": ["Every transition is moved up by 1.70 eV, which makes the least direct gap 2.97 eV, as in HSE06. The band gap in HSE06 is 2.93 eV, and without phonons nothing is absorbed between the two.", "The transition across r²SCAN's least direct gap is forbidden or nearly so: its Kane energy 2|p|²/m is under 0.01 eV. The first transition at that point whose mean Kane energy is 1 eV or more lies 0.27 eV higher.", "The polarisations' onsets lie close together: their spread, from where one reaches 1 per μm to where all do, is 0.05 eV.", "Up to 10 eV, the mean ε₂, smoothed by 0.1 eV, has peaks of 4.6 at 3.3 eV and 3.5 at 7.5 eV.", "Sunlight (AM1.5G) offers 2.3 mA/cm² above the band gap of 2.93 eV, of which a film 500 nm thick on a mirror, with no reflection at its front, absorbs 1.2. With only the radiative loss of a perfect absorber with that gap, a film's efficiency would be 2.9%. That is as uncertain as the absorption near the edge.", "The shift exceeds the gap that it corrects, so the strength of the absorption near the edge is uncertain. Where that absorption is strong, the index is uncertain too, even at long wavelengths. In a magnet one shift for all transitions is crude, and those within an ion's own shell, which colour many such crystals, are missing. With Pb, spin–orbit coupling could lower the edge by anything from almost nothing to about 1.2 eV, and no value from this spectrum is corrected for that. If p, d or f levels of Pb form a band edge, spin–orbit coupling mixes them, which can brighten a weak or forbidden transition, though not one that parity forbids.", "The remaining notes are on the crystal's structure and ground state.", "Without a U, the gap in r²SCAN of a compound with moments on an open d shell can be several times too narrow."]}, "run_times": {"this_property": ["HSE06 single point with band energies (36 atoms, 18 k-points, bands at 6 k-points, spin-polarised): 61 s on 32 vCPUs (Intel Xeon).", "r²SCAN single point with independent-particle optics (36 atoms, 72 k-points, 36-point k-mesh for the optics, 318 bands, k·p interpolation between the k-points, spin-polarised): 2.3 min on 16 vCPUs (Intel Xeon).", "r²SCAN single point with independent-particle optics (36 atoms, 72 k-points, 1 k-point for the optics, 69 empty bands, spin-polarised): 1.7 min on 16 vCPUs (Intel Xeon).", "Together these used 96 vCPU-minutes."]}}